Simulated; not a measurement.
{"step": "SiI2CH2CHCH2* → CH2CHCH2* + SiI2*", "face": "δ-Ni₂Si(100)", "about": "Part of a network of reactions for the thermal atomic layer deposition of Ni2Si on itself. The slab was cut from the crystal at rev-vdW-DF2's lattice (a = 5.016, b = 3.715, c = 7.040 Å), and is 6.9 Å thick, with its lowest 44% of atoms held and Ni outermost. In rev-vdW-DF2 it had the lowest surface energy, by only 1 to 3%, of 57 endings of 9 low-index faces that aren't polar, each in its smallest cell, at chemical potentials midway between those of the film's equilibria with its two neighbouring solids. In rev-vdW-DF2's tests of this slab with Cl, CO and an adatom, a finer k-mesh than the energies' moved an energy of adsorption by up to 0.007 eV (0.5%), a wider cell (where the site was the same) by 0.009 eV (0.7%), and more held layers by 0.07 eV (5.0%), where the percentages are of those energies' mean size. The film is taken to be this form of the crystal, though it may grow in another, or be amorphous.", "method": "Plane-wave PAW DFT in our DFT code. rev-vdW-DF2 made the structures and vibrations, from starts that learned potentials proposed, and r²SCAN+rVV10, optB88-vdW and RPBE are single points on those structures. optB88-vdW is close kin to rev-vdW-DF2, so their agreement shows little, and RPBE has no dispersion, so it binds large fragments too weakly. A star marks what is adsorbed. Each fragment is alone in its cell on a clean face, where a film that grows is crowded and rough. Energies are electronic, with no zero-point energy unless they say so. The slab is Ni48Si24, with its lowest 32 atoms held, in a cell of 1.05 nm² by 22.5 Å, with a dipole correction. Its k-mesh is 2×2 shifted for structures and 3×3 for energies, which are extrapolated from a Gaussian smearing of 0.2 eV. Each energy had a search for lower electronic states. rev-vdW-DF2's also tested for a magnet, and the other methods have spin only where it found one. Wavenumbers are with the slab held still, so by the reduced mass the stretch of a bond to one of its atoms is too low, by up to about half where that atom is much the lighter. Reactants and products are each at their lowest found, and apart, from runs that aren't among those timed here. Atoms count as bonded within 1.22 times the sum of their covalent radii plus 0.1 Å, and hollows of different stacking aren't told apart.", "search": "The learned potential PET-MAD began 36 scans and 80 guesses with the bonds half made, and refined the lowest, which it also tried at 24 other places. Another learned potential climbed from 32 copies of the lowest tops. DFT tried 3 of the lowest paths, and a lower one may exist. Moves between sites and conformers are taken to be faster than the step. One calculator jumped between all these structures, which is the likely cause of any warning on its trajectory's energy.", "known_errors": ["Against 15 barriers of small molecules on Ru, Rh, Ir and NiAl, derived from measurements (three are those of functionals that match molecular beams, one of them RPBE), the mean absolute error was 0.41 eV (46% of the mean size) in rev-vdW-DF2, 0.50 (55%) in r²SCAN+rVV10, 0.35 (39%) in optB88-vdW and 0.16 (18%) in RPBE. On average rev-vdW-DF2 put the 7 from the gas 0.56 eV (77%) too low, the 5 splittings on the surface 0.29 eV (31%) too low and the 3 recombinations 0.28 eV (22%) too high. In rev-vdW-DF2, 29 differences between them of over 0.2 eV (0.87 on average) were 58% off, and 86% had the right sign. So rev-vdW-DF2 missed our pass mark (0.2 eV and 25%, with differences under 50% off and 85% right in sign). RPBE met it. Trends between faces are barely tested. No measured case had a halogen, a precursor or a large ligand, or was on Mo or a silicide.", "A random 162 steps were searched again on PET-MAD alone, about three times as hard and from another seed. In rev-vdW-DF2 its top was over 0.1 eV lower (about 14% of a typical barrier) in 24, and that much higher in 11. Only 10 of the lower ones were converged saddles that lead to the products, and those were at most 0.5 eV lower.", "As a test of the program alone, VASP made r²SCAN+rVV10 single points on the same structures for 1099 steps of smaller fragments without spin. Its barriers differed from our DFT code's by a mean 0.004 eV (0.6% of their mean size), and by at most 0.03."], "outcome": "The top is a saddle that was converged on DFT's forces, with a negative curvature along its mode. DFT relaxations from its two sides gave the structures before and after it. Those could stop at 0.05 eV/Å, so either may be a shelf and no true minimum.", "top_above_the_reactants_eV": {"rev-vdW-DF2": 0.9, "r²SCAN+rVV10": 0.98, "optB88-vdW": 0.87, "RPBE": 0.86, "range": "0.12 eV, 13% of their mean size (0.11 eV without RPBE)"}, "reaction_energy_eV": {"rev-vdW-DF2": 0.18, "r²SCAN+rVV10": 0.38, "optB88-vdW": 0.18, "RPBE": 0.27, "range": "0.20 eV, 79% of their mean size (0.20 eV without RPBE)", "signs": "agree"}, "rates": {"about": "By transition-state theory, at kT/h over the highest in free energy of the top and the two sides, with no tunnelling, diffusion or count of equivalent paths. Where two fragments meet, a constant is per site, and is to be multiplied by both coverages. The adsorbate's atoms vibrate harmonically on a rigid slab, with imaginary modes and those under 50 cm⁻¹ raised to that, which understates the entropy of what is loosely bound.", "°C": [200, 300, 400], "forward": {"rev-vdW-DF2_zero_point_change_to_the_top_eV": -0.04, "rev-vdW-DF2_prefactor_over_the_top_at_300_°C_per_s": "5.6e+12", "log10_rate_constant_per_s": {"rev-vdW-DF2": [3.5, 5.1, 6.3], "r²SCAN+rVV10": [2.6, 4.4, 5.7], "optB88-vdW": [3.8, 5.4, 6.5], "RPBE": [3.9, 5.5, 6.6], "range": [1.3, 1.1, 0.9], "range_without_RPBE": [1.2, 1.0, 0.8]}}, "backward": {"rev-vdW-DF2_zero_point_change_to_the_top_eV": 0.01, "rev-vdW-DF2_prefactor_over_the_top_at_300_°C_per_s": "5.1e+11", "log10_rate_constant_per_s": {"rev-vdW-DF2": [3.9, 5.3, 6.2], "r²SCAN+rVV10": [5.3, 6.4, 7.1], "optB88-vdW": [4.4, 5.6, 6.5], "RPBE": [5.4, 6.5, 7.2], "range": [1.5, 1.2, 1.0], "range_without_RPBE": [1.4, 1.1, 0.9]}}}, "in_rev-vdW-DF2": {"apart": {"SiI2CH2CHCH2*": "C to 1 Ni (×2); Si to 3 Ni and 2 Si; I to 1 Ni (×2)", "CH2CHCH2*": "C to 1 Ni (×3)", "SiI2*": "I to 2 Ni (×2); Si to 2 Ni and 1 Si"}, "along_the_path": {"before": {"eV_against_the_top_on_the_structures_mesh": -0.21, "parting_C6–Si9_Å": 1.95, "bonded": "C to 1 Ni (×2); Si to 2 Ni; I to 1 Ni"}, "top": {"eV_against_the_top_on_the_structures_mesh": 0.0, "parting_C6–Si9_Å": 2.38, "bonded": "C to 1 Ni (×3); Si to 2 Ni and 1 Si; I to 1 Ni"}, "after": {"eV_against_the_top_on_the_structures_mesh": -0.19, "parting_C6–Si9_Å": 3.05, "bonded": "C to 1 Ni (×3); Si to 2 Ni and 1 Si; I to 2 Ni"}}, "at_the_top": {"bonds_to_the_slab_Å": {"C1–Ni(s)": [2.06], "C4–Ni(s)": [2.18], "C6–Ni(s)": [2.12], "Si9–Ni(s)": [2.2, 2.23], "Si9–Si(s)": [2.9], "I10–Ni(s)": [2.56]}, "own_bonds_Å": {"C1–C4": 1.4, "C4–C6": 1.49, "C6–Si9": 2.38, "Si9–I10": 2.67, "Si9–I11": 2.51}, "bader_charge_e": -0.02, "bader_charges_e": {"C1": -0.12, "C4": -0.08, "C6": -0.28, "Si9": 0.99, "I10": -0.29, "I11": -0.42}, "work_function_eV": {"clean": 4.95, "with_it": 4.65}, "d_band_centre_of_the_bonded_atoms_when_clean_eV": -1.41, "largest_move_of_a_slab_atom_Å": 0.38, "wavenumbers_cm-1": "76i 29 35 39 88 92 102 115 153 214 262 275 350 400 406 475 594 691 866 883 928 970 1060 1140 1227 1350 1392 1473 2917 2980 3020 3030 3106", "structure_Å": "C1 0.00 0.00 2.08; H2 -0.43 0.95 2.42; H3 -0.63 -0.88 2.22; C4 1.39 -0.14 1.98; H5 2.00 0.75 2.18; C6 2.10 -1.45 2.03; H7 1.42 -2.31 1.95; H8 2.60 -1.57 3.01; Si9 4.40 -1.17 1.48; I10 5.60 -3.38 2.37; I11 4.87 0.40 3.39; Ni(s) 0.41 0.42 0.11; Ni(s) 2.86 -1.94 0.11; Si(s) 5.25 -2.40 -1.00; Ni(s) 4.76 -0.25 -0.52; Ni(s) 5.70 -4.49 0.06"}}, "doubts": ["Some of these results are doubtful; see the notes after them."], "notes_on_the_results": {"doubts": ["SiI2* is 0.12 eV higher in rev-vdW-DF2 in the lowest pose found with no bond past the usual limit."]}, "run_times": ["a search for a fragment's poses with the learned potential PET-MAD (83 atoms): 620 s on 16 vCPUs (AMD EPYC).", "a search for a step's saddles with the learned potential PET-MAD (83 atoms): 2,832 s on 16 vCPUs (AMD EPYC).", "rev-vdW-DF2 search for a saddle and its ends in our DFT code, with the learned potential PET-MAD choosing the steps, 2 runs (83 atoms): 286 to 642 s each on 16 vCPUs (AMD EPYC).", "rev-vdW-DF2 relaxation of a slab in our DFT code (72 atoms): 23 s on 16 vCPUs (AMD EPYC).", "rev-vdW-DF2 single point on a slab in our DFT code, with a search for lower electronic states, 3 runs (72 to 83 atoms): 21 to 494 s each on 16 vCPUs (AMD EPYC).", "r²SCAN+rVV10 single point on a slab in our DFT code, with a search for lower electronic states, 2 runs (72 to 83 atoms): 89 to 129 s each on 16 vCPUs (AMD EPYC).", "optB88-vdW single point on a slab in our DFT code, with a search for lower electronic states, 2 runs (72 to 83 atoms): 32 to 119 s each on 16 vCPUs (AMD EPYC, Intel Xeon).", "RPBE single point on a slab in our DFT code, with a search for lower electronic states, 2 runs (72 to 83 atoms): 26 to 81 s each on 16 vCPUs (AMD EPYC, Intel Xeon).", "searches for saddles and their ends with a learned potential, and not DFT (83 atoms): 33 s on one shared H100.", "rev-vdW-DF2 force constants of an adsorbate by finite differences in our DFT code, 2 runs (83 atoms): 338 to 554 s each on 16 vCPUs (AMD EPYC)."]}